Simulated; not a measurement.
{"formula": "Cs2RbScBi2", "space_group": "Ibam", "property": "refractive index and optical absorption", "method": {"name": "r²SCAN+rVV10 by independent particles, moved to HSE06's gap, without excitons, local fields, phonons or spin–orbit coupling", "program": "dft", "known_error": "In our tests on 54 crystals with direct gaps over 1.2 eV, it missed the refractive index measured below the gap by 3% on average, while Abbe numbers were about a quarter too high, and absorption near the edge was often only half the measured."}, "notes": ["If p, d or f levels of Bi form a band edge, spin–orbit coupling mixes them, which can brighten a weak or forbidden transition, though not one that parity forbids, and can shrink the spread between polarisations.", "The onsets share the error of HSE06's gap. In our tests on 56 compounds of Tl, Pb or Bi, HSE06 without spin–orbit coupling missed the measured gap by 0.5 eV on average, and was usually too wide.", "The remaining notes are on the crystal's structure and ground state.", "Without spin–orbit coupling, the gap in r²SCAN+rVV10 of a compound of Pb, Bi or Po can be far wider than the real one, as it is in PbTe and Bi₂Te₃.", "With spin–orbit coupling a gap in r²SCAN+rVV10 is usually too narrow, so it needn't be nearer the real one than the gap without."], "caution": "Some of these results are doubtful; see the notes after them.", "structure": {"cell": {"a": 8.495, "b": 17.155, "c": 7.58}, "sites": [["Cs", "8j", 0.2497, 0.3213, 0], ["Rb", "4a", 0, 0, 0.25], ["Sc", "4b", 0.5, 0, 0.25], ["Bi", "8j", 0.1863, 0.5951, 0]], "relaxed_in": "r²SCAN+rVV10", "starting_structure": "a calculated one from the Alexandria database"}, "values": {"refractive_index_at_long_wavelengths": 2.65, "electronic_permittivity": 7.02, "refractive_index_at_589_nm": 3.54, "refractive_index_at_589_nm_by_polarisation": {"along a": 3.75, "along b": 3.74, "along c": 3.21}, "birefringence_at_long_wavelengths": 0.213, "birefringence_at_589_nm": 0.543, "abbe_number": null, "onset_of_direct_absorption_at_1_per_μm_eV": 1.39, "onset_above_band_gap_eV": 0.31, "onset_of_direct_absorption_at_10_per_μm_eV": 1.97, "direct_absorption_at_589_nm_per_μm": 21, "efficiency_of_an_ideal_solar_cell_0.5_μm_thick_by_direct_absorption_percent": 23.6}, "ground_state": {"method": "r²SCAN+rVV10", "program": "dft", "energy_above_hull_meV_per_atom": 0, "magnetic_order": "none"}, "notes_on_the_results": {"notes": ["Every transition is moved up by 0.16 eV, which makes the least direct gap 1.07 eV, as in HSE06. That is also its band gap.", "The transition across r²SCAN+rVV10's least direct gap, at Γ, is forbidden or nearly so: its Kane energy 2|p|²/m is under 0.01 eV. The first transition at that point whose mean Kane energy is 1 eV or more lies 0.29 eV higher.", "Direct absorption that is under 1 per μm, but can still matter in a thick piece, begins at the least direct gap of 1.07 eV.", "Some polarisation reaches 1 per μm at 1.36 eV, and at 1.70 eV all of them do, a spread of 0.34 eV. By axis, it is first reached at 1.70 eV along a, 1.56 eV along b and 1.36 eV along c.", "Up to 8 eV, the mean ε₂, smoothed by 0.1 eV, has peaks of 7.7 at 2.3 eV, 8.2 at 2.9 eV and 8.0 at 3.6 eV.", "Light of 589 nm lies above the direct gap, so the index there is the real part of a complex one, which we haven't tested and which can change fast with the wavelength. The mean index doesn't rise from 656 nm to 486, where it is 3.35 and 2.92, so it has no Abbe number.", "Sunlight (AM1.5G) offers 44.8 mA/cm² above the band gap of 1.07 eV, of which a film 500 nm thick on a mirror, with no reflection at its front, absorbs 33.2. With only the radiative loss of a perfect absorber with that gap, a film's efficiency would be 23.6%.", "Spin–orbit coupling, which is left out, narrows the least direct gap by 0.19 eV, and may move the onsets by as much."]}, "run_times": {"this_property": ["HSE06 single point with band energies (12 atoms, 32 k-points, bands at 4 k-points): 15 s on 32 vCPUs (AMD EPYC).", "r²SCAN+rVV10 single point with independent-particle optics (12 atoms, 72 k-points, 36-point k-mesh for the optics, 169 bands, k·p interpolation between the k-points): 2.1 min on 4 vCPUs (Intel Xeon).", "r²SCAN+rVV10 single point with independent-particle optics (12 atoms, 72 k-points, 1 k-point for the optics, 33 empty bands): 77 s on 4 vCPUs (Intel Xeon).", "Together these used 21 vCPU-minutes."]}}